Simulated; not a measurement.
{"formula": "Sc5Ag", "space_group": "Cm", "property": "orbital make-up of the electronic states", "method": {"name": "r²SCAN, with Löwdin's projections of the states", "program": "our DFT code", "known_error": "In our tests on 61 crystals, our DFT code and VASP agreed within 0.05 eV on a centre and 1 point on a share nine times in ten, but another choice of orbitals often changes a share by 10 to 60% of itself, and typically moves a centre by 0.1 eV, or by 0.3 for an early metal's d and 0.7 for a metal's p."}, "notes": ["Our DFT code projects the states on free atoms' orbitals, made orthogonal by Löwdin's method, and our own script averages over energy, so counts and shares are approximate.", "A shell's centre is the mean energy of the middle 80% of its filled states, over all its element's atoms, and its marks are the means around their 10% and 90% points. Its count includes its share of the bonds, so a formally empty shell has one too.", "Energies are from the Fermi level, and states are counted down to −12 eV, or −17 for Sc 3d. A shell may have gaps between its marks, so its centre is a mean and needn't be a level. Weight in a distant band can pull a mark far out, and the centre too.", "Densities of states are of both spins, and are converged to about 5%, except beside narrow peaks and in dips. Those at the Fermi level are averaged over about 0.1 eV, so beside a steep edge they take in its tail.", "The rest of the states lies in shells that aren't named, such as most elements' outer s, or in no orbital, as between the atoms. Most metals' empty p shells aren't projected on, so their neighbours' counts and shares take in part of that weight.", "The d shell of Sc is wide enough to take in part of the neighbours' states, so its weight in the filled states and at the Fermi level can be too high."], "caution": "The crystal's structure or ground state is in some doubt; see the notes after the results.", "structure": {"cell": {"a": 11.297, "b": 3.451, "c": 7.673, "beta": 111.21}, "sites": [["Sc", "2a", 0, 0, 0], ["Sc", "2a", -0.0232, 0, 0.5446], ["Sc", "2a", 0.2923, 0, 0.7092], ["Sc", "2a", 0.319, 0, 0.1693], ["Sc", "2a", 0.6422, 0, 0.3507], ["Ag", "2a", 0.6463, 0, 0.8566]], "relaxed_in": "r²SCAN", "starting_structure": "a calculated one from the Alexandria database"}, "values": {"filled_shells": {"Sc 3d": {"electrons_per_atom": 1.9, "centre_eV": -0.92, "lower_mark_eV": -2.7, "upper_mark_eV": -0.2}, "Ag 4d": {"electrons_per_atom": 9.7, "centre_eV": -5.32, "lower_mark_eV": -5.6, "upper_mark_eV": -5.0}}, "states_at_the_fermi_level_per_eV_per_atom": 0.7, "mean_states_per_eV_per_atom_in_ranges_from_the_fermi_level": {"−1.5 to 0 eV": 1.02, "−0.3 to 0 eV": 1.05, "0 to 0.3 eV": 0.9, "0 to 1.5 eV": 1.36}, "shares_at_the_fermi_level_percent": {"Sc 3d": 77, "Ag 4d": 1, "the rest": 21}, "states_at_the_fermi_level_per_eV_per_atom_of_its_element": {"Sc 3d": 0.65, "Ag 4d": 0.053}}, "ground_state": {"method": "r²SCAN", "program": "our DFT code", "energy_above_hull_meV_per_atom": 62, "magnetic_order": "antiferromagnetic"}, "notes_on_the_results": {"notes": ["Within 1.5 eV of the Fermi level the density of states, per eV and atom and averaged over about 0.1 eV, is highest (1.92) at +0.90 eV. Within 1.5 eV of the Fermi level it is lowest (0.66) at +0.05 eV.", "The remaining notes are on the crystal's structure and ground state.", "The crystal's relaxation moved far from the starting structure.", "Another structure of this formula, one from Alexandria in space group P4/mmm, lies 11 meV per atom below the crystal.", "DFT often gives a metal weak moments that the real one lacks, so this one's may not be real."]}, "run_times": {"this_property": ["Our DFT code, r²SCAN single point with density of states (12 atoms, 11×11×11 k-mesh, 20×20×20 k-mesh for the density of states, spin-polarised): 19 min on 16 vCPUs (AMD EPYC)."]}}